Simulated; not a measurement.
{"formula": "HfPt5", "space_group": "Cmmm", "property": "relaxed structure and formation energy", "method": {"name": "r²SCAN", "program": "our DFT code", "known_error": "On alloys and other crystals with few anions or none in our tests, it missed measured formation enthalpies by 0.05 eV per atom and volumes by 1.5% on average. Its competing phases and elements may have used any of our builds. Put on one zero, their energies agreed within 0.13 meV per atom in nine of ten, but about one magnetic run in fifty ended in another state."}, "notes": ["A learned potential took the relaxation's first steps, and DFT finished it. No distortion of lower symmetry was looked for, except any that an order of spins or orbitals brings, so the crystal may be unstable against one.", "The values with spin–orbit coupling rest on a further run, with no atom moved. All the others leave it out. In our tests on six compounds, our DFT code and VASP differed by 0.01 eV per atom on average in the coupling's effect on the formation energy.", "The hull is built from a list of measured and predicted phases of these elements, in the same method. Most of those were relaxed by a learned potential and then loosely by DFT, which in a few left the potential's cell as it was.", "In our tests the cohesive energies of 22 transition metals missed by 0.4 eV per atom on average, and a compound carries its elements' errors in proportion.", "The states at the Fermi level are averaged over about 0.1 eV.", "A label such as Pt1 counts that element's sites, in the structure's order.", "The formation energy is relative to hcp Hf and fcc Pt.", "Our list of phases has no other structure of this formula, so none was compared."], "values": {"formation_energy_eV_per_atom": -0.785, "energy_above_hull_meV_per_atom": 12, "cohesive_energy_eV_per_atom": 6.58, "band_gap_eV": 0.0, "states_at_fermi_level_per_eV_per_atom": 0.64, "unenhanced_sommerfeld_coefficient_mJ_per_K2_per_mol_of_atoms": 1.51, "density_g_per_cm3": 20.12, "volume_Å3_per_atom": 15.87, "magnetic_order": "none", "formation_energy_with_spin_orbit_eV_per_atom": -0.76, "band_gap_with_spin_orbit_eV": 0.0, "states_at_fermi_level_with_spin_orbit_per_eV_per_atom": 0.62, "dimensions_of_bonding": 3, "is_polar": false, "nearest_neighbours_Å": {"Hf–Pt": 2.77, "Pt–Pt": 2.79}, "neighbours": {"Hf": "12 Pt (4 at 2.77, 4 at 2.82 and 4 at 2.84 Å) [cuboctahedron]", "Pt1": "8 Pt (4 at 2.79 and 4 at 2.82 Å) and 4 Hf at 2.82 Å [cuboctahedron]", "Pt2": "2 Hf at 2.77 Å and 10 Pt at 2.79 to 2.91 Å [cuboctahedron]", "Pt3": "10 Pt (2 at 2.80, 6 at 2.82 and 2 at 2.87 Å) and 2 Hf at 2.84 Å [cuboctahedron]"}, "shortest_distances_of_other_pairs_Å": {"Hf–Hf": 3.95}, "lowest_mixture_of_other_formulas": [{"formula": "HfPt8", "space_group": "I4/mmm", "share_of_atoms": 0.6, "formation_energy_eV_per_atom": -0.561, "structure_is_by_analogy": true}, {"formula": "HfPt3", "space_group": "P6_3/mmc", "share_of_atoms": 0.4, "formation_energy_eV_per_atom": -1.15, "structure_is_from": "the Materials Project"}], "energy_above_that_mixture_meV_per_atom": 12}, "structure": {"cell": {"a": 3.951, "b": 12.014, "c": 4.013}, "sites": [["Hf", "2a", 0, 0, 0], ["Pt", "2c", 0.5, 0, 0.5], ["Pt", "4i", 0, 0.3388, 0], ["Pt", "4j", 0, 0.1675, 0.5]], "relaxed_in": "r²SCAN", "before_relaxation": {"source": "a calculated one from the Alexandria database", "space_group": "Cmmm", "cell": {"a": 3.987, "b": 12.093, "c": 4.034}, "sites": [["Hf", "2a", 0, 0, 0], ["Pt", "2c", 0.5, 0, 0.5], ["Pt", "4i", 0, 0.3389, 0], ["Pt", "4j", 0, 0.1673, 0.5]]}}, "notes_on_the_results": {"notes": ["The relaxed crystal is itself among the listed phases, one built by analogy with a form of HfPd₅.", "No lower state came from starting with parallel spins."]}, "run_times": {"relaxation_and_ground_state": ["The learned potential PET-MAD, first guess at the structure, which DFT may not use (6 atoms): 10 s on 4 vCPUs (AMD EPYC).", "Our DFT code, r²SCAN single point, 5 runs (6 atoms): from 9 s (120 k-points, spin-polarised) to 18 s (900 k-points) on 4 vCPUs (AMD EPYC), summing to 64 s.", "Our DFT code, r²SCAN relaxation (6 atoms, 400 k-points, 5 steps): 19 s on 4 vCPUs (AMD EPYC).", "Our DFT code, r²SCAN single point with band energies (6 atoms, 480 k-points, bands at 358 k-points): 10 s on 16 vCPUs (AMD EPYC).", "Our DFT code, r²SCAN single point with density of states (6 atoms, 300 k-points, 2,400-point k-mesh for the density of states): 19 s on 4 vCPUs (AMD EPYC).", "Our DFT code, r²SCAN+SOC single point with density of states (6 atoms, 300 k-points, 2,400-point k-mesh for the density of states): 31 s on 16 vCPUs (AMD EPYC).", "Together these used 18 vCPU-minutes."]}}